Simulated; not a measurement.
{"formula": "LaInS3", "space_group": "P2_1/m", "property": "refractive index and optical absorption", "method": {"name": "r²SCAN+rVV10 by independent particles, moved to HSE06's gap, without excitons, local fields, phonons or spin–orbit coupling", "program": "dft", "known_error": "In our tests on 54 crystals with direct gaps over 1.2 eV, it missed the refractive index measured below the gap by 3% on average, while Abbe numbers were about a quarter too high, and absorption near the edge was often only half the measured."}, "notes": ["r²SCAN+rVV10 misplaces the f levels of La, so the transitions from or to them are unreliable.", "The onsets share the error of HSE06's gap. In our tests on 150 semiconductors to which it gave 1 to 4 eV, HSE06 missed the measured gap by 0.3 eV on average, and was up to about 1 eV too narrow in ionic ones.", "Coordinates of k are in the reciprocal axes of the conventional cell.", "The remaining notes are on the crystal's structure and ground state.", "The gap in r²SCAN+rVV10 is typically 20 to 30% too narrow, by our tests."], "structure": {"cell": {"a": 7.173, "b": 5.104, "c": 7.367, "beta": 103.12}, "sites": [["La", "2e", 0.0613, 0.25, 0.2554], ["In", "2e", 0.4756, 0.25, 0.6904], ["S", "2e", 0.1284, 0.25, 0.6631], ["S", "2e", 0.4866, 0.25, 0.3443], ["S", "2e", 0.7936, 0.25, 0.9079]], "relaxed_in": "r²SCAN+rVV10", "starting_structure": "a calculated one from the Alexandria database"}, "values": {"refractive_index_at_long_wavelengths": 2.45, "electronic_permittivity": 5.98, "refractive_index_at_589_nm": 2.61, "refractive_index_at_589_nm_by_polarisation": {"at 25° from c": 2.49, "along b": 2.64, "at 39° from a": 2.69}, "birefringence_at_long_wavelengths": 0.17, "birefringence_at_589_nm": 0.191, "abbe_number": 11, "onset_of_direct_absorption_at_1_per_μm_eV": 2.97, "onset_above_band_gap_eV": 0.16, "onset_of_direct_absorption_at_10_per_μm_eV": 3.42, "direct_absorption_at_589_nm_per_μm": 0, "efficiency_of_an_ideal_solar_cell_0.5_μm_thick_by_direct_absorption_percent": 4.5}, "ground_state": {"method": "r²SCAN+rVV10", "program": "dft", "energy_above_hull_meV_per_atom": 105, "magnetic_order": "none"}, "notes_on_the_results": {"notes": ["Every transition is moved up by 0.60 eV, which makes the least direct gap 2.94 eV, as in HSE06. The band gap in HSE06 is 2.81 eV, and without phonons nothing is absorbed between the two.", "The transition across r²SCAN+rVV10's least direct gap, at a point near k = (0.19, 0, 0.19), is weak: its Kane energy 2|p|²/m is 0.35 eV, as a mean over polarisations. The first transition at that point whose mean Kane energy is 1 eV or more lies 1.00 eV higher.", "Some polarisation reaches 1 per μm at 2.94 eV, and at 3.27 eV all of them do, a spread of 0.33 eV. The first polarisation lies at 35° from a and the last along b, 90° apart.", "Up to 10 eV, the mean ε₂, smoothed by 0.1 eV, has a peak of 9.5 at 6.5 eV.", "Sunlight (AM1.5G) offers 3.0 mA/cm² above the band gap of 2.81 eV, of which a film 500 nm thick on a mirror, with no reflection at its front, absorbs 2.0 by direct transitions. With only the radiative loss of a perfect absorber with that gap, a film's efficiency would be 4.5%.", "The remaining notes are on the crystal's structure and ground state.", "Another structure of this formula, one from OQMD in space group Pnma, lies 104 meV per atom below the crystal."]}, "run_times": {"this_property": ["HSE06 single point with band energies (10 atoms, 50 k-points, bands at 8 k-points): 18 s on 16 vCPUs (AMD EPYC).", "r²SCAN+rVV10 single point with independent-particle optics (10 atoms, 60 k-points, 30-point k-mesh for the optics, 114 bands, k·p interpolation between the k-points): 65 s on 4 vCPUs (Intel Xeon).", "r²SCAN+rVV10 single point with independent-particle optics (10 atoms, 60 k-points, 1 k-point for the optics, 43 empty bands): 36 s on 4 vCPUs (Intel Xeon).", "Together these used 12 vCPU-minutes."]}}